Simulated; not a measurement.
{"reaction": "[TiO(OH)₄]²⁻ + C₂H₆O₂ ⇌ [TiO(C₂H₄O₂)(OH)₂]²⁻ + 2 H₂O", "what": "Exchange of hydroxide, oxide or water for C₂H₆O₂, to give Ti(IV) with 1 × ethylene glycol, at a net charge of −2", "ligand": {"name": "ethylene glycol", "as_a_neutral_molecule": "C₂H₆O₂", "SMILES_without_its_movable_protons,_and_with_its_donors_numbered": "[O-:1]CC[O-:2]"}, "about": "An equilibrium in water at 25 °C and infinite dilution, of the sort that decides what wet etches, cleans and polishes dissolve and keep in solution. A complex here has one central atom, and is given in its lowest form found, with whatever number of bound waters that has. Ions and ligands are crossed to fill series, so many of these species would really precipitate, polymerise or react further, or form too slowly to be seen, and none of that is considered.", "series": ["Exchange of hydroxide, oxide or water for C₂H₆O₂, to give M(IV) with 1 × ethylene glycol, at a net charge of −2", "Exchange of hydroxide, oxide or water for L, with a charge of 0, to give Ti(IV) with 1 × L, at a net charge of −2", "Exchange of hydroxide, oxide or water for C₂H₆O₂, to give Ti(IV) with n × ethylene glycol, at a net charge of −2", "Exchange of hydroxide, oxide or water for C₂H₆O₂, to give Ti(IV) with 1 × ethylene glycol, at a net charge of q"], "method": {"solvent": "There are two models of the water, both inside a continuum. The fuller one gives each solute 12 explicit outer waters, beyond any that are bound to its centre. The other has no outer waters. The continuum has no hydrogen bonds, and hydrates small or highly charged ions too weakly, so without outer waters a reaction that neutralises charge is often too favourable by many powers of ten.", "structures": "The learned potential OrbMol-v2, with a cheap continuum and corrections from DFT, searched the number of bound waters, the donors, the protons' places, the shape and the conformation. The lowest forms were then relaxed in B3LYP-D4 by PySCF, in C-PCM water with SMD's radii, with def2-SVP on H to F, def2-TZVP on heavier atoms (less the main groups' f functions), and diffuse functions on N, chalcogens and halogens. They were ranked by their free energy in ωB97M-V, the main method, less 8 kJ/mol for each bound water, which is our estimate of its gain from outer waters. The lowest was given outer waters, as were any close second and any likely form with one or two more bound waters, which may last only among outer ones. The lowest of those was then taken, by that method and the potential's vibrations, or by DFT's own where those were in doubt. It's used in every method. The model with no outer waters uses the form from which that cluster was begun, which needn't be its own lowest. Except under its clusters, a species is described below as it is with no outer waters.", "outer_waters": "The learned potential searched about 250 arrangements of the outer waters on that form, and B3LYP-D4 relaxed the whole of the likeliest cluster in which the solute keeps its protons and ligands. Its vibrations are from one-sided differences of DFT's forces, less the potential's estimate of their anharmonic error. A solute X has the chemical potential of X(H₂O)₁₂, less that of (H₂O)₁₂ at a twelfth of the liquid's concentration. One minimum so stands for the liquid's many arrangements. Bound waters may come off as it relaxes, which leaves more than 12 outer ones, and those further ones are subtracted at water's own chemical potential. The solute's conformation isn't searched again among the waters, so it may keep an inner hydrogen bond that they would really open. A free ligand, or an ion with only water's ligands, usually has the mean of two or three independent searches. Any CCSD(T) value with outer waters is ωB97M-V's, plus what CCSD(T) changes in the reaction without them, in which each proton is for this counted as H₃O⁺ less H₂O. There is none if a species has another form among the waters.", "free_energies": "All methods share the terms for nuclear motion: a rigid rotor with B3LYP-D4's unscaled harmonic vibrations, from differences of its forces, with Grimme's free-rotor entropy for modes under about 100 cm⁻¹. Small imaginary wavenumbers, which waters' nearly free turns often give, count as real. The terms include the spin's multiplicity and the symmetry number, which for a complex and its clusters is that of its donors on the nearest ideal polyhedron, halved if it's chiral and its ligand isn't. A linear complex has the whole molecule's, if that is larger. Other forms, conformers and orbital degeneracy aren't counted. Solutes are at 1 mol/L, and water is the pure liquid.", "stand_ins": "So it searched again, with a closed-shell element standing in for the centre, for the forms and outer waters of [TiO(OH)₄]²⁻, and for the forms and outer waters of [TiO(C₂H₄O₂)(OH)₂]²⁻. DFT relaxed both results with the real element, and the second was taken if it was clearly lower or a new form.", "energies": "Final energies are single points by PySCF, in the def2-TZVPD basis with density fitting, in SMD's continuum of water at 25 °C, with SMD18's radii for Br and I and at least 2 Å for each metal. Elements past Kr have def2's scalar-relativistic core potentials, and there is no other relativity, no spin–orbit coupling and no counterpoise correction. The second continuum is C-PCM, with 1.2 times the van der Waals radii (1.32 Å for H, and at least 2.4 Å for metals) and no surface tensions. The values in a vacuum are on the same structures. There most ions with two or more negative charges don't bind their last electrons, which only the basis holds in. CCSD(T) is a composite estimate of its basis limit in a vacuum, with ωB97M-V's solvation energy added: Hartree–Fock in quadruple zeta, MP2's correlation extrapolated from triple and quadruple zeta (both by PySCF), and Psi4's DLPNO-CCSD(T) less its local MP2 in triple zeta, with its normal cut-offs, but for a tight one on pairs and looser ones on triples. The bases are jun-cc-pV(n+d)Z for H, B to F and Al to Cl, cc-pwCVnZ for the d block, and aug-cc-pwCVnZ less its highest diffuse shell for the heavier p block, with core potentials from Cu on. The d block's outer cores and the heavier p block's d shells are correlated, and other cores are frozen. On 14 small reactions of ours, the local approximation was 0.014 eV (0.6% of their mean size) from canonical CCSD(T) on average, and at most 0.04 eV (3%), and bound every complex a little too weakly. The local approximation can err more for a metal's oxo ions than for other species. On seven such reactions it was within 0.04 eV of canonical CCSD(T) for four, and off by 1.0, 2.2 and 2.3 powers of ten for the rest, the last being for HMnO₄'s pKa with no outer waters, which it puts at −2.0 against the canonical −4.3 (about 50% off).", "water": "With outer waters, a water molecule's chemical potential is the step from (H₂O)₁₂ to (H₂O)₁₃, by the means of about 16 searches of each. Without them, it's that of one molecule in the continuum, at 55.34 mol/L.", "properties": "Charges, spins and Wiberg's bond orders are of ωB97M-V's orbitals in SMD, in intrinsic atomic orbitals that are built on the free atoms' Hartree–Fock orbitals. The frontier levels are that calculation's too, where the lowest empty one is often a diffuse state, and the dipole is about the centre of mass.", "tests": "Of 464 species that were searched again with twice the starts, 13 came out over 14 kJ/mol lower with outer waters, which is 2.5 powers of ten in a constant, and 13 as much higher. The largest fall was 25 kJ/mol. Of 925 searches of outer waters on ions that had several, 1 ended over 25 kJ/mol above their middle one, or the lower of two. Such a stray is left out, but wouldn't be noticed in a complex with a ligand, which nearly always has only one. In 189 reactions with no outer waters, ωB97M-V/def2-QZVPPD was 2.9 kJ/mol from the main method on average (4.2% of their free energies' mean size). In 189 reactions with no outer waters, ωB97M-V by Psi4 was 0.9 kJ/mol from the main method on average (1.3% of their free energies' mean size).", "runs": "The runs below include those on rival forms, whose warnings needn't apply to the forms that are used."}, "results": [{"model": "with 12 outer waters", "equation": "[TiO(OH)₄]²⁻ + C₂H₆O₂ ⇌ [TiO(C₂H₄O₂)(OH)₂]²⁻ + 2 H₂O", "known_error": "We found too few measured constants of this sort to check it. As a rough guide, this is the check of our binding constants. Against 553 binding constants that were measured, or follow from measured constants, ωB97M-V's values with 12 outer waters were 2.5 powers of ten off on average (50% of their mean size), with a mean error of +1.8.", "scatter": "Independent searches of one solute's outer waters scatter by about 6 kJ/mol, which here is a standard deviation of about 1.4 in the value.", "log₁₀ K of exchange": {"ωB97M-V": 4.2, "PBE0-D3(BJ)": 6.1, "r²SCAN-D4": 6.2, "CCSD(T)": 5.0}, "agreement": "The 4 methods agree in sign, and span 2.0, or 48% of ωB97M-V's value. They share the structures and the model of the water, whose errors aren't in that spread."}, {"model": "with no outer waters", "equation": "[TiO(OH)₄]²⁻ + C₂H₆O₂ ⇌ [TiO(C₂H₄O₂)(OH)₂]²⁻ + 2 H₂O", "known_error": "We found too few measured constants of this sort to check it. As a rough guide, this is the check of our binding constants. Against 553 binding constants that were measured, or follow from measured constants, ωB97M-V's values with no outer waters were 9.3 powers of ten off on average (185% of their mean size), with a mean error of +9.3.", "log₁₀ K of exchange": {"ωB97M-V": 2.1, "PBE0-D3(BJ)": 2.8, "r²SCAN-D4": 3.2, "LC-ωPBE-D3(BJ)": 2.6, "CCSD(T)": 3.0}, "agreement": "The 5 methods agree in sign, and span 1.1, or 52% of ωB97M-V's value. They share the structures and the model of the water, whose errors aren't in that spread.", "in_another_continuum": {"ωB97M-V in C-PCM": 2.8}}], "free_energy's_parts_kJ_per_mol": {"ωB97M-V energy in a vacuum": -11.8, "ωB97M-V SMD solvation": 11.1, "B3LYP-D4 nuclear motion, with spin and symmetry": -11.6, "total with no outer waters": -12.3, "ωB97M-V change to the model with outer waters": -11.5, "total with 12 outer waters": -23.7}, "species": [{"species": "[TiO(OH)₄]²⁻", "spin": "singlet", "coordination_number": 5, "shape": "distorted square pyramidal", "bonds_to_the_centre": [{"donor": "O", "B3LYP-D4_lengths_Å": [1.699], "ωB97M-V_bond_orders": [1.61]}, {"donor": "OH", "B3LYP-D4_lengths_Å": [1.986, 1.986, 1.986, 1.987], "ωB97M-V_bond_orders": [0.59, 0.59, 0.59, 0.59]}], "ωB97M-V_charges_e": {"Ti": 1.4, "OH, on average": -0.62, "O": -0.92}, "most_positive_proton": {"on": "O", "ωB97M-V_charge_e": 0.368, "B3LYP-D4_bond_length_Å": 0.968}, "ωB97M-V_levels_eV": {"highest filled": -9.568, "lowest empty": 0.931}, "ωB97M-V_dipole_D": 0.62, "ωB97M-V_SMD_solvation_energy_kJ_per_mol": -952.8, "CCSD_T1_diagnostic": 0.0246, "B3LYP-D4_zero_point_energy_kJ_per_mol": 137.0, "symmetry_number": 4, "searched": {"relaxations by the learned potential": 528, "constitutions ranked by DFT": 25, "forms that DFT began to relax": 16}, "other_forms": [{"form": "[Ti(OH)₆]²⁻", "spin": "singlet", "shape": "octahedral", "donors": {"OH": 6}, "free_energy_above_it_with_no_outer_waters_kJ_per_mol": {"ωB97M-V": 21.9, "PBE0-D3(BJ)": 25.0, "r²SCAN-D4": 15.3, "LC-ωPBE-D3(BJ)": 30.5}}, {"form": "[TiO₂(OH)₂]²⁻", "spin": "singlet", "shape": "tetrahedral", "donors": {"OH": 2, "O": 2}, "free_energy_above_it_with_no_outer_waters_kJ_per_mol": {"ωB97M-V": 20.9, "PBE0-D3(BJ)": 13.7, "r²SCAN-D4": 19.2, "LC-ωPBE-D3(BJ)": 15.7}}], "forms_compared_with_outer_waters": {"about": "Each is from its own search, and as DFT left it. Their free energies are by ωB97M-V and the learned potential's vibrations, and are unsure by about 10 kJ/mol. ", "forms": [{"form": "[TiO(OH)₄]²⁻", "spin": "singlet", "shape": "square pyramidal", "donors": {"OH": 4, "O": 1}, "free_energy_kJ_per_mol": 0}, {"form": "[Ti(OH)₆]²⁻", "spin": "singlet", "shape": "octahedral", "donors": {"OH": 6}, "free_energy_kJ_per_mol": 19}]}, "its_clusters_with_outer_waters": [{"hydrogen_bonds_given_to_the_outer_waters": 1, "hydrogen_bonds_taken_from_them": 8, "ωB97M-V_charge_on_them_e": -0.67, "B3LYP-D4_bonds_to_the_centre_Å": {"O": [1.688], "OH": [1.976, 1.983, 1.992, 2.008]}, "ωB97M-V_chemical_potential_less_that_with_no_outer_waters_kJ_per_mol": -42.1}, {"hydrogen_bonds_given_to_the_outer_waters": 4, "hydrogen_bonds_taken_from_them": 10, "ωB97M-V_charge_on_them_e": -0.76, "B3LYP-D4_bonds_to_the_centre_Å": {"O": [1.701], "OH": [1.979, 1.98, 1.982, 1.982]}, "ωB97M-V_chemical_potential_less_that_with_no_outer_waters_kJ_per_mol": -54.4}]}, {"species": "C₂H₆O₂", "spin": "singlet", "the_ligands'_movable_protons_are_on": {"alcohol O": 2}, "most_positive_proton": {"on": "O", "ωB97M-V_charge_e": 0.4, "B3LYP-D4_bond_length_Å": 0.97}, "ωB97M-V_most_negative_donor's_charge_e": -0.66, "ωB97M-V_levels_eV": {"highest filled": -10.149, "lowest empty": 1.141}, "ωB97M-V_dipole_D": 3.26, "ωB97M-V_SMD_solvation_energy_kJ_per_mol": -40.4, "CCSD_T1_diagnostic": 0.0103, "B3LYP-D4_zero_point_energy_kJ_per_mol": 222.2, "symmetry_number": 1, "searched": {"relaxations by the learned potential": 132, "constitutions ranked by DFT": 1, "forms that DFT began to relax": 4}, "its_clusters_with_outer_waters": [{"hydrogen_bonds_given_to_the_outer_waters": 2, "hydrogen_bonds_taken_from_them": 3, "ωB97M-V_charge_on_them_e": -0.06, "ωB97M-V_chemical_potential_less_that_with_no_outer_waters_kJ_per_mol": 10.6}, {"hydrogen_bonds_given_to_the_outer_waters": 2, "hydrogen_bonds_taken_from_them": 3, "ωB97M-V_charge_on_them_e": -0.03, "ωB97M-V_chemical_potential_less_that_with_no_outer_waters_kJ_per_mol": 19.2}, {"hydrogen_bonds_given_to_the_outer_waters": 2, "hydrogen_bonds_taken_from_them": 3, "ωB97M-V_charge_on_them_e": -0.04, "ωB97M-V_chemical_potential_less_that_with_no_outer_waters_kJ_per_mol": 11.1}]}, {"species": "[TiO(C₂H₄O₂)(OH)₂]²⁻", "spin": "singlet", "coordination_number": 5, "shape": "distorted square pyramidal", "opposite_each_other": ["OH and alcohol O of C₂H₄O₂"], "bonds_to_the_centre": [{"donor": "alcohol O of C₂H₄O₂", "B3LYP-D4_lengths_Å": [1.992, 2.014], "ωB97M-V_bond_orders": [0.58, 0.55]}, {"donor": "O", "B3LYP-D4_lengths_Å": [1.704], "ωB97M-V_bond_orders": [1.61]}, {"donor": "OH", "B3LYP-D4_lengths_Å": [1.958, 1.974], "ωB97M-V_bond_orders": [0.66, 0.6]}], "ωB97M-V_charges_e": {"Ti": 1.36, "C₂H₄O₂": -1.24, "OH, on average": -0.6, "O": -0.92}, "most_positive_proton": {"on": "O", "ωB97M-V_charge_e": 0.372, "B3LYP-D4_bond_length_Å": 0.968}, "ωB97M-V_levels_eV": {"highest filled": -8.701, "lowest empty": 0.97}, "ωB97M-V_dipole_D": 9.51, "ωB97M-V_SMD_solvation_energy_kJ_per_mol": -920.5, "CCSD_T1_diagnostic": 0.0235, "B3LYP-D4_zero_point_energy_kJ_per_mol": 237.0, "symmetry_number": 1, "searched": {"relaxations by the learned potential": 352, "constitutions ranked by DFT": 55, "forms that DFT began to relax": 18}, "other_forms": [{"form": "[Ti(C₂H₄O₂)(OH)₄]²⁻", "spin": "singlet", "shape": "octahedral", "donors": {"alcohol O of C₂H₄O₂": 2, "OH": 4}, "free_energy_above_it_with_no_outer_waters_kJ_per_mol": {"ωB97M-V": 7.7, "PBE0-D3(BJ)": 11.9, "r²SCAN-D4": 2.0, "LC-ωPBE-D3(BJ)": 16.3}}, {"form": "[TiO(C₂H₅O₂)(OH)₃]²⁻", "spin": "singlet", "shape": "square pyramidal", "donors": {"alcohol O of C₂H₅O₂": 1, "OH": 3, "O": 1}, "the_ligands'_movable_protons_are_on": {"alcohol O": 1}, "free_energy_above_it_with_no_outer_waters_kJ_per_mol": {"ωB97M-V": 10.3, "PBE0-D3(BJ)": 10.7, "r²SCAN-D4": 9.8, "LC-ωPBE-D3(BJ)": 12.5}}], "B3LYP-D4_harmonic_wavenumbers_cm⁻¹": "74 89 128 198 226 232 249 255 283 299 349 411 478 492 522 586 600 614 845 891 920 1071 1086 1130 1234 1246 1353 1378 1463 1467 2921 2932 2985 2990 3809 3818", "B3LYP-D4_atoms_Å": "Ti 0.000 0.000 0.000; O 1.594 -0.469 -1.139; C 1.870 -1.848 -1.205; C 0.524 -2.567 -1.303; O -0.362 -1.913 -0.421; H 2.519 -2.093 -2.071; H 2.402 -2.190 -0.290; H 0.148 -2.508 -2.347; H 0.625 -3.643 -1.054; O -1.921 0.294 0.239; O 0.591 0.074 1.597; O 0.183 1.782 -0.829; H -2.481 0.133 -0.534; H 1.035 1.916 -1.268", "forms_compared_with_outer_waters": {"about": "Each is from its own search, and as DFT left it. Their free energies are by ωB97M-V and the learned potential's vibrations, and are unsure by about 10 kJ/mol. ", "forms": [{"form": "[TiO(C₂H₄O₂)(OH)₂]²⁻", "spin": "singlet", "shape": "square pyramidal", "donors": {"alcohol O of C₂H₄O₂": 2, "OH": 2, "O": 1}, "free_energy_kJ_per_mol": 0}, {"form": "[Ti(C₂H₄O₂)(OH)₄]²⁻", "spin": "singlet", "shape": "octahedral", "donors": {"alcohol O of C₂H₄O₂": 2, "OH": 4}, "free_energy_kJ_per_mol": 7}]}, "its_clusters_with_outer_waters": [{"hydrogen_bonds_given_to_the_outer_waters": 2, "hydrogen_bonds_taken_from_them": 9, "ωB97M-V_charge_on_them_e": -0.7, "B3LYP-D4_bonds_to_the_centre_Å": {"alcohol O of C₂H₄O₂": [2.022, 2.042], "O": [1.721], "OH": [1.919, 1.923]}, "ωB97M-V_chemical_potential_less_that_with_no_outer_waters_kJ_per_mol": -64.2}], "the_first_cluster's_B3LYP-D4_atoms_Å": "Ti 0.000 0.000 0.000; O 1.634 -0.418 -1.150; C 1.815 -1.806 -1.387; C 0.445 -2.363 -1.745; O -0.489 -1.764 -0.860; H 2.548 -1.975 -2.197; H 2.198 -2.300 -0.473; H 0.191 -2.103 -2.791; H 0.421 -3.465 -1.655; O -1.878 0.320 0.267; O 0.572 -0.333 1.589; O 0.321 1.848 -0.408; H -2.395 0.543 -0.533; H 1.220 2.218 -0.528; O -3.150 0.786 -2.328; H -2.285 1.156 -2.626; H -3.050 -0.193 -2.357; O 0.044 -2.491 3.151; H -0.746 -2.150 3.625; H 0.300 -1.724 2.575; O 3.002 0.173 2.565; H 3.326 -0.655 2.949; H 2.086 -0.040 2.228; O 3.856 0.563 -0.076; H 3.036 0.173 -0.499; H 3.690 0.443 0.886; O 2.908 3.025 -0.694; H 3.362 2.169 -0.473; H 3.121 3.187 -1.625; O -0.642 1.060 3.566; H -0.163 0.587 2.834; H 0.028 1.203 4.250; O -0.744 2.046 -2.898; H -0.010 1.565 -3.340; H -0.420 2.075 -1.959; O -1.345 -3.559 0.955; H -1.009 -2.917 0.273; H -0.828 -3.327 1.759; O -3.273 -1.593 1.559; H -2.794 -0.861 1.082; H -2.720 -2.382 1.360; O -2.282 -1.146 4.121; H -2.707 -1.287 3.240; H -1.767 -0.315 4.007; O -2.847 -1.979 -2.049; H -3.493 -2.182 -1.357; H -1.974 -1.900 -1.561; O 1.585 0.646 -3.590; H 1.623 0.289 -2.654; H 2.313 1.283 -3.646"}], "run_times": ["a search by a learned potential (OrbMol-v2, with a cheap continuum), with single points by B3LYP-D4 in C-PCM water in PySCF, 3 runs (3 to 13 atoms): 18 to 83 s each on 8 vCPUs (AMD EPYC).", "relaxation of the likeliest forms by B3LYP-D4 in C-PCM water, in PySCF, 6 runs (13 to 23 atoms): 86 to 853 s each on 8 vCPUs (AMD EPYC, Intel Xeon).", "a search by a learned potential (OrbMol-v2, with a cheap continuum), with single points and forces by B3LYP-D4 in C-PCM water in PySCF, 2 runs (16 to 23 atoms): 226 to 604 s each on 8 vCPUs (AMD EPYC).", "a search by a learned potential (OrbMol-v2, with a cheap continuum and a closed-shell stand-in for the centre), with single points by B3LYP-D4 in C-PCM water in PySCF (13 atoms): 100 s on 8 vCPUs (Intel Xeon).", "a search by a learned potential (OrbMol-v2, with a cheap continuum and a closed-shell stand-in for the centre), with single points and forces by B3LYP-D4 in C-PCM water in PySCF, 2 runs (16 to 23 atoms): 218 to 674 s each on 8 vCPUs (AMD EPYC, Intel Xeon).", "relaxation of the likeliest forms by B3LYP-D4 in C-PCM water, in PySCF, 2 runs (3 to 10 atoms): 17 to 72 s each on 4 vCPUs (AMD EPYC).", "vibrations by B3LYP-D4 in C-PCM water, in PySCF, 4 runs (3 to 10 atoms): 5 to 198 s each on 4 vCPUs (AMD EPYC).", "def2-TZVPD single points in PySCF, in four functionals in SMD water, and in ωB97M-V also in C-PCM and a vacuum, 14 runs (3 to 20 atoms): 11 to 699 s each on 4 vCPUs (AMD EPYC).", "vibrations by B3LYP-D4 in C-PCM water, in PySCF, 4 runs (13 to 17 atoms): 153 to 411 s each on 16 vCPUs (AMD EPYC, Intel Xeon).", "a search for forms with more bound waters by a learned potential (OrbMol-v2, with a cheap continuum), with single points by B3LYP-D4 in C-PCM water in PySCF, 2 runs (16 to 20 atoms): 36 to 55 s each on 8 vCPUs (AMD EPYC, Intel Xeon).", "a search of outer waters by a learned potential (OrbMol-v2, with a cheap continuum), 9 runs (46 to 53 atoms): 451 to 1,319 s each on 32 vCPUs (AMD EPYC, Intel Xeon).", "relaxation with outer waters by B3LYP-D4 in C-PCM water, in PySCF, 15 runs (46 to 53 atoms): 384 to 1,570 s each on 16 vCPUs (AMD EPYC, Intel Xeon).", "a search of outer waters by a learned potential (OrbMol-v2, with a cheap continuum), with a closed-shell stand-in for the centre, 6 runs (46 to 53 atoms): 772 to 1,263 s each on 32 vCPUs (AMD EPYC, Intel Xeon).", "def2-TZVPD single points in PySCF, in three functionals in SMD water, 9 runs (46 to 53 atoms): 429 to 1,743 s each on 16 vCPUs (AMD EPYC, Intel Xeon).", "vibrations with outer waters by B3LYP-D4 in C-PCM water, in PySCF, 9 runs (46 to 50 atoms): 971 to 1,915 s each on 32 vCPUs (AMD EPYC, Intel Xeon)."]}